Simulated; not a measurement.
{"formula": "ScMg2Cu", "space_group": "I4/mmm", "property": "plasma frequency and Fermi velocity", "method": {"name": "r²SCAN", "program": "The DFT code and BoltzTraP2 26.3.1", "known_error": "In our tests on 28 metals, its plasma frequencies missed the measured ones by 13% in the median and were mostly too high, most of all in the magnets Fe and FeSn, at 1.7 and 2.6 times the measured."}, "notes": ["BoltzTraP2 interpolated the bands from 5957 irreducible k-points. The sums over the Fermi surface are at 300 K, without spin–orbit coupling. The plasma frequency is Drude's, unscreened. All electrons are taken to have one mean free path λ, which isn't calculated. Correlations that make electrons heavier are left out."], "values": {"plasma_frequency_eV": 4.71, "rms_fermi_velocity_1e5_m_per_s": 4.82, "resistivity_times_mean_free_path_1e-16_ohm_m2": 11.3, "lowest_plasma_frequency_eV": 4.65, "highest_plasma_frequency_eV": 4.75, "resistivity_times_mean_free_path_along_best_axis_1e-16_ohm_m2": 11.2, "resistivity_times_mean_free_path_along_worst_axis_1e-16_ohm_m2": 11.5}, "structure": {"cell": {"a": 4.473, "c": 15.62}, "sites": [["Sc", "4e", 0, 0, 0.1515], ["Mg", "4c", 0, 0.5, 0], ["Mg", "4e", 0, 0, 0.3532], ["Cu", "4d", 0, 0.5, 0.25]], "relaxed_in": "r²SCAN", "starting_structure": "a calculated one from the Alexandria database"}, "ground_state": {"method": "r²SCAN", "program": "dft", "energy_above_hull_meV_per_atom": 17, "magnetic_order": "none"}, "notes_on_the_results": {"notes": ["The plasma frequency is 4.75 eV in the ab plane and 4.65 along c, with a root mean square of 4.71. On their own k-mesh, these sums have 0.71 states per eV and atom at the Fermi level.", "The resistivity times λ is 11.2 × 10⁻¹⁶ Ω m² in the ab plane and 11.5 along c, with a harmonic mean of 11.3."]}, "run_times": {"this_property": ["r²SCAN single point with band energies (8 atoms, 400 k-points, bands at 60 k-points): 14 s on 4 vCPUs (AMD EPYC).", "r²SCAN single point with band energies, 14 runs (8 atoms, 400 k-points): from 8 s (bands at 161 k-points) to 29 s (bands at 1,489 k-points) on 16 vCPUs, summing to 3.6 min.", "BoltzTraP2, band interpolation and Boltzmann transport, 5 runs (8 atoms, 6 bands): from 6 s (60 irreducible k-points) to 42 s (2,208 irreducible k-points) on 4 vCPUs (AMD EPYC), summing to 72 s.", "BoltzTraP2, band interpolation and Boltzmann transport (8 atoms, 6 bands, 5,957 irreducible k-points): 3.4 min on 32 vCPUs (AMD EPYC).", "Together these used 2.9 vCPU-hours."]}}